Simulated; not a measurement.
{"formula": "BaSr2Pd9", "space_group": "R-3m", "property": "orbital make-up of the electronic states", "method": {"name": "r²SCAN, with Löwdin's projections of the states", "program": "our DFT code", "known_error": "In our tests on 61 crystals, our DFT code and VASP agreed within 0.05 eV on a centre and 1 point on a share nine times in ten, but another choice of orbitals often changes a share by 10 to 60% of itself, and typically moves a centre by 0.1 eV, or by 0.3 for an early metal's d and 0.7 for a metal's p."}, "notes": ["Our DFT code projects the states on free atoms' orbitals, made orthogonal by Löwdin's method, and our own script averages over energy, so counts and shares are approximate.", "A shell's centre is the mean energy of the middle 80% of its filled states, over all its element's atoms, and its marks are the means around their 10% and 90% points. Its count includes its share of the bonds, so a formally empty shell has one too.", "Energies are from the Fermi level, and states are counted down to −12 eV, or −17 for Ba 5p. A shell may have gaps between its marks, so its centre is a mean and needn't be a level. Weight in a distant band can pull a mark far out, and the centre too.", "Densities of states are of both spins, and are converged to about 5%, except beside narrow peaks and in dips. Those at the Fermi level are averaged over about 0.1 eV, so beside a steep edge they take in its tail.", "The rest of the states lies in shells that aren't named, such as most elements' outer s, or in no orbital, as between the atoms. Most metals' empty p shells aren't projected on, so their neighbours' counts and shares take in part of that weight.", "The empty d shells of Ba and Sr are projected on for the shares, and not for the counts.", "The d shells of Ba and Sr are wide enough to take in part of the neighbours' states, so their weight at the Fermi level can be too high.", "These states are calculated without spin–orbit coupling, which would split Ba 5p."], "values": {"filled_shells": {"Ba 5p": {"electrons_per_atom": 6.0, "centre_eV": -12.94, "lower_mark_eV": -13.0, "upper_mark_eV": -11.8}, "Pd 4d": {"electrons_per_atom": 9.5, "centre_eV": -2.36, "lower_mark_eV": -3.9, "upper_mark_eV": -0.8}}, "states_at_the_fermi_level_per_eV_per_atom": 0.84, "mean_states_per_eV_per_atom_in_ranges_from_the_fermi_level": {"−1.5 to 0 eV": 1.44, "−0.3 to 0 eV": 0.8, "0 to 0.3 eV": 0.46, "0 to 1.5 eV": 0.31}, "shares_at_the_fermi_level_percent": {"Pd 4d": 88, "Sr 4d": 2, "Ba 5d": 2, "the rest": 7}, "states_at_the_fermi_level_per_eV_per_atom_of_its_element": {"Ba 5d": 0.22, "Sr 4d": 0.12, "Pd 4d": 0.98}}, "structure": {"cell": {"a": 5.518, "c": 26.879}, "sites": [["Ba", "3a", 0, 0, 0], ["Sr", "6c", 0, 0, 0.14], ["Pd", "3b", 0, 0, 0.5], ["Pd", "6c", 0, 0, 0.3323], ["Pd", "18h", 0.1661, 0.8339, 0.2494]], "relaxed_in": "r²SCAN", "starting_structure": "a calculated one from the Alexandria database"}, "ground_state": {"method": "r²SCAN", "program": "our DFT code", "energy_above_hull_meV_per_atom": 0, "magnetic_order": "none"}, "notes_on_the_results": {"notes": ["Within 1.5 eV of the Fermi level the density of states, per eV and atom and averaged over about 0.1 eV, is highest (2.82) at the lower end of that range. Within 1.5 eV of the Fermi level it is lowest (0.20) at +0.30 eV."]}, "run_times": {"this_property": ["Our DFT code, r²SCAN single point with density of states, 2 runs (12 atoms, 8×8×8 k-mesh, 14×14×14 k-mesh for the density of states): 89 s to 1.7 min each on 16 vCPUs (Intel Xeon).", "Of these, the runs added for the analysis of the shells (methods run: r²SCAN) used 24 vCPU-minutes.", "Of these, the runs added for the analysis of the Fermi level (methods run: r²SCAN) used 27 vCPU-minutes.", "A calculation may also rest on runs that weren't added for it."]}}